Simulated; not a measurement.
{"formula": "Ti5Ga6", "space_group": "Immm", "property": "magnetic ground state among collinear orders", "method": {"name": "r²SCAN", "program": "dft", "known_error": "On metals with no moment on V to Ni or in an f shell in our tests, it told rightly whether a magnet has a net moment or is an antiferromagnet in 4 of 7, gave moments to 7 of 18 that have no magnetic order, and made weak magnets' moments several times too large. Its competing phases and elements may have used any of our builds. Put on one zero, their energies agreed within 0.13 meV per atom in nine of ten, but about one magnetic run in fifty ended in another state."}, "notes": ["The moments are spins alone, and a site's is that within a sphere whose radius is about 0.4 of its atom's shortest bond.", "A label such as Ti1 counts that element's sites, in the structure's order."], "caution": "Some of these results are doubtful; see the notes after them.", "values": {"magnetic_order": "antiferromagnetic", "kind_of_order_is_decided_in_this_method": true, "net_moment_μB_per_formula_unit": 0.0, "site_moments_μB": {"Ti1": [0.48, -0.48], "Ti2": [0.59, -0.59], "Ti3": [0.13, -0.13]}, "list_of_orders": [{"order": "the ground state's order (spins opposed in all of the Ti1–Ti2 pairs at 3.70 Å and all of the Ti2–Ti2 pairs at 4.06 Å)", "energy_meV_per_magnetic_atom": -4.1}, {"order": "spins opposed in all of the Ti1–Ti3 pairs at 2.85 Å, none of the Ti2–Ti3 pairs at 3.32 Å, all of the Ti1–Ti2 pairs at 3.70 Å and none of the Ti2–Ti2 pairs at 4.06 Å (0.2 μB on Ti)", "energy_meV_per_magnetic_atom": 0}, {"order": "spins opposed in all of the Ti1–Ti3 pairs at 2.85 Å, half of the Ti2–Ti3 pairs at 3.32 Å, all of the Ti1–Ti2 pairs at 3.70 Å and half of the Ti2–Ti2 pairs at 4.06 Å (0.2 μB on Ti)", "energy_meV_per_magnetic_atom": 3.8}]}, "structure": {"cell": {"a": 4.34, "b": 6.475, "c": 12.53}, "sites": [["Ti", "2a", 0, 0, 0], ["Ti", "4i", 0, 0, 0.2947], ["Ti", "4j", 0.5, 0, 0.1483], ["Ga", "4h", 0, 0.1953, 0.5], ["Ga", "8l", 0, 0.2907, 0.1461]], "relaxed_in": "r²SCAN", "starting_structure": "a calculated one from the Alexandria database"}, "ground_state": {"method": "r²SCAN", "program": "dft", "energy_above_hull_meV_per_atom": 96}, "notes_on_the_results": {"notes": ["By their coarse meshes of k-points, the list's energies can be several meV off.", "Spins are opposed in all of the Ti1–Ti2 pairs at 3.69 Å and in all of the Ti2–Ti2 pairs at 4.06 Å. The spins form (001) layers 1.1 to 2.6 Å apart, three up and three down. DFT often gives a metal weak moments that the real one lacks, so this one's may not be real.", "This is the lowest state found from 27 collinear starts. The list's distances and energies, per magnetic atom, are from rougher runs with fewer k-points, on the structure relaxed from parallel spins. With the two compared states relaxed and with the full k-points, this state lies 5.3 meV per magnetic atom below the state that parallel spins led to. Some spins of a parallel start turned over by themselves, so there is no relaxed parallel state to compare with. The list leaves out further states, from +4.2 up. The atoms that count as magnetic here are 3/5 of the Ti."]}}